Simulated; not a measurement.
{"film": "amorphous In–Ga–Zn oxide (In:Ga:Zn = 5:1:3)", "defect": "one added H", "method": "Plane-wave PAW DFT in VASP 6.6.1, with the potentials In_d, Ga_d_GW, Zn, O and H, at 450 eV, in a periodic amorphous cell of about 72 metal atoms, made self-consistent at the one k-point (¼, ¼, ¼). Each run begins with a rough one in PBEsol, which in a charged cell gives a BRMIX warning, as it starts from neutral atoms. Every run is a single point at a structure that r²SCAN relaxed in our DFT code, in a cell that a learned potential had quenched. A defect's structure is a minimum from a search about one site. It needn't be the lowest there, nor its charge the stable one. The cell has one defect for about 100 O, and a uniform background cancels any charge. Its O are matched to the perfect film's by the least movement, which also names any vacant site, and a distance from the defect is from the nearest of that site and its H. r²SCAN and LAK are meta-GGAs, and HSE06 is a screened hybrid. A shift is a core electron's binding energy, as XPS sees it, less its element's mean in the perfect cell. An initial-state shift has no hole, and is that of the depth of r²SCAN's 1s level, for the metals too. A shift with the hole comes from the cost in total energy of taking an electron from one atom's O 1s, In 3d, Ga 2p or Zn 2p shell and out of the cell, while the valence electrons relax, without spin, and the atoms and the other core electrons are held. That cost less the 1s level's depth is set against its mean over eight O, or two atoms of that metal, drawn at random from the perfect cell, and the difference is added to the initial-state shift. A defect's cell is aligned with the perfect one on the levels of the half of the atoms that lie furthest from the defect. The atoms described are any hydroxyl's O, the nearest metal to any H on metal and, where electrons are trapped, the nearby metal or pair of metals whose spheres gain most s electrons in r²SCAN. Beside an H, those must also match the metals that hold the electrons in our DFT code. If that leaves no O or no metal, the most changed one is added, which is that within 4 Å whose 1s level the defect moves most, up or down. In, Ga and Zn count as bonded to O within 2.65, 2.35 and 2.5 Å, and to H within 2.45, 2.2 and 2.25, and H to O within 1.3.", "film's_making": "The film is modelled by 6 cubic, periodic and stoichiometric cells of 168 atoms, with no surface and no hydrogen of their own. A learned potential cooled each from a melt, at 10 K/ps from 1,900 to 700 K, at no pressure. 2 more of this film's cells were dropped for beginning to crystallise. r²SCAN relaxed the cells to zero pressure, though a cube keeps a shear stress of about 1 GPa, and aged them: it put a vacancy (neutral, and +2) or a proton at each O, or a hydride beside each metal atom, relaxed, undid that and relaxed again, and kept any form that was over 0.04 eV lower with no O–O or metal–metal bond. A wider search can still find lower ones. A sputtered or ALD film isn't made so, and its structure may differ.", "known_errors": "An initial-state shift can have the wrong sign beside a defect: in our first 450 or so defects, r²SCAN's hole added 0.4 to 1.0 eV at a hydroxyl, and took 0.3 to 1.0 eV from a metal with trapped electrons, 0.2 ± 0.1 from a hydride's metal and 0.1 ± 0.2 from an O beside a vacancy. Beside a charged defect that was alone, with no free carriers, the shifts would be roughly 0.2 eV higher for each positive charge and lower for each negative one, which can be 100% of them, and that isn't added. The few drawn atoms leave the zero of the shifts with a hole unsure by about 0.04 eV, or 8% of a shift of 0.5 eV. In five defects' cells, a cutoff of 600 eV or four k-points moved r²SCAN's shifts by at most 0.01 eV, or 2% of their mean size. Between gases, such shifts were within about 5% of those of PySCF with all electrons, though each metal had only two or three gases. No larger cell was tried, and no second code has repeated a film.", "lab_check": "Against hydroxyls' measured O 1s shifts in eight crystalline hydroxides and oxyhydroxides, r²SCAN's were 14% (0.16 eV) off on average, mostly too small, which passes our bar of 25%. LAK's and HSE06's were 12% off. In amorphous InGaZnO₄, ZnGa₂O₄ and ZnAl₂O₄, seven separations of O 1s from a metal's line, less the same in that metal's own oxide, were 92% (0.23 eV) off in r²SCAN, which misses that bar, though the sources themselves scatter by 0.1 to 0.3 eV. The shifts of metal–metal bonds in GaSe and InSe had the right sign and were 33% too small, but are too few for a test. No shift at a vacancy or a hydride was checked.", "series": "XPS shifts: added H atoms in amorphous In–Ga–Zn oxide (In:Ga:Zn = 5:1:3)", "cell": {"name": "cell 6, site 143, from a search of the whole cell", "atoms_with_no_defect": "In40 Ga8 Zn24 O96", "side_Å": 12.89, "film's_density_g/cm³": 6.31}, "charge": "−1", "hydrogen_is": "a hydroxyl", "atoms_within_4_Å_of_the_defect_or_described_below,_by_their_numbers_in_this_cell,_xyz_in_Å": "H 168: 0.00 0.00 0.00; O 142: 0.72 0.20 -0.67; O 118: -1.40 -0.54 0.66; Zn 55: 1.25 -1.74 -0.85; In 13: -0.43 0.72 -2.44; Ga 40: -2.15 -1.51 -0.86; O 101: -0.54 -2.58 -0.90; O 99: -2.28 0.19 -1.67; In 17: -2.35 1.33 0.92; O 163: 1.94 0.07 2.10; Zn 57: 0.51 2.94 -0.40; In 39: 2.98 0.76 0.34; O 139: -0.79 2.83 1.04; Zn 61: -1.62 -1.70 2.13; O 90: 1.73 -2.63 0.87; O 165: 1.98 2.50 0.86; Ga 47: 1.58 -1.69 2.46; O 155: 0.64 2.54 -2.25; O 143: 3.25 -0.99 -0.79; O 84: -0.04 -1.62 3.26; In 37: 0.92 2.51 2.58; O 145: -0.38 -0.94 -3.69; Zn 70: 0.05 -3.82 0.64; Zn 51: -3.76 0.38 2.81", "about_this_form": ["Unlike most, this form came from a search of the whole cell, and its H lies within 3.5 Å of the site.", "In r²SCAN this form's highest filled level lies over the conduction edge or within 0.3 eV of it, so in a larger cell the band may take its electrons.", "Its H is bonded as at charge +1, and metals nearby trap the two further electrons. Except in Ga-rich films with no In, such forms nearly always lie over their site's form at +1 in HSE06, even with the Fermi level at the conduction edge."], "atoms": [{"line": "O 1s of atom 142", "is": "a hydroxyl's O", "neighbours_(and_how_many_O_each_metal_has)": "Zn at 2.02 Å (5 O), In at 2.17 Å (5 O), In at 2.54 Å (6 O); H at 1.007 Å", "from_the_defect_Å": 1.01, "in_the_perfect_film": "Zn at 2.00 Å (5 O), In at 2.11 Å (5 O), In at 2.20 Å (5 O)", "moved_from_there_Å": 0.44, "initial-state_shift_in_r²SCAN_eV": 0.46, "of_which_the_change_from_the_perfect_film_eV": 0.49, "shift_with_the_hole_eV": {"r²SCAN": 0.98, "LAK": 1.1, "HSE06": 0.97}}, {"line": "In 3d of atom 17", "is": "a metal with a share of the trapped electrons", "neighbours": "O at 2.12, 2.14 and 2.16 Å; nearest metal Zn at 2.54 Å", "from_the_defect_Å": 2.86, "in_the_perfect_film": "O at 2.00, 2.11, 2.14, 2.19 and 2.20 Å; nearest metal Zn at 2.98 Å", "moved_from_there_Å": 1.09, "s_electrons_gained_in_r²SCAN": 0.17, "initial-state_shift_in_r²SCAN_eV": 0.05, "of_which_the_change_from_the_perfect_film_eV": 0.14, "shift_with_the_hole_eV": {"r²SCAN": -0.49, "LAK": -0.53, "HSE06": -0.55}}, {"line": "Zn 2p of atom 51", "is": "a metal with a share of the trapped electrons", "neighbours": "O at 1.95, 1.99 and 2.05 Å; nearest metal In at 2.54 Å", "from_the_defect_Å": 4.71, "in_the_perfect_film": "O at 1.93, 1.94, 1.99 and 2.04 Å; nearest metal Zn at 2.86 Å", "moved_from_there_Å": 0.24, "s_electrons_gained_in_r²SCAN": 0.07, "initial-state_shift_in_r²SCAN_eV": 0.56, "of_which_the_change_from_the_perfect_film_eV": 0.6, "shift_with_the_hole_eV": {"r²SCAN": -0.07, "LAK": -0.16, "HSE06": -0.12}}], "other_atoms_within_4_Å": {"columns": "the atom (and its neighbours), its distance from the defect in Å, its initial-state shift in r²SCAN, and the change in that from the perfect film, in eV", "rows": ["O 118 (InGaZn, was InZn2) 1.63 -0.43 -0.44", "Zn 55 (5 O) 2.30 -0.25 -0.13", "In 13 (5 O) 2.58 -0.06 -0.23", "Ga 40 (5 O, was 4 O) 2.76 -0.29 -0.40", "O 101 (InGaZn2) 2.79 -0.45 -0.23", "O 99 (InGaZn, was In2GaZn) 2.83 -0.46 -0.74", "O 163 (In2Ga, was In3Ga) 2.86 -0.32 -0.01", "Zn 57 (4 O) 3.01 0.15 0.12", "In 39 (6 O, was 5 O) 3.09 -0.34 -0.01", "O 139 (In3Zn) 3.12 0.25 -0.05", "Zn 61 (4 O) 3.17 -0.45 -0.19", "O 90 (InGaZn2) 3.27 0.26 0.08", "O 165 (In2Zn2) 3.30 -0.17 0.11", "Ga 47 (4 O, was 5 O) 3.37 -0.21 0.06", "O 155 (In2Zn2) 3.45 0.34 0.14", "O 143 (In2Zn2) 3.48 0.13 -0.16", "O 84 (GaZn3) 3.64 0.07 0.06", "In 37 (5 O, was 6 O) 3.72 0.06 0.10", "O 145 (In3) 3.82 -0.39 -0.15", "Zn 70 (4 O) 3.88 0.20 -0.01"]}, "initial-state_shifts_in_r²SCAN_of_the_cell's_95_O_other_than_a_hydroxyl's": {"mean_change_from_the_perfect_film_of_the_11_within_4_Å_eV": -0.13, "greatest_eV": {"here": 0.69, "at_the_same_sites_in_the_perfect_film": 0.65}, "number_over_+0.8_eV": {"here": 0, "at_the_same_sites_in_the_perfect_film": 0}}, "rough_addition_to_the_shifts_beside_the_defect_if_it_were_alone,_with_no_background_or_free_carriers,_as_a_point_charge_in_the_film's_calculated_static_permittivity_eV": -0.19, "mean_seconds_for_one_hole_on_16_vCPUs,_with_the_last_two_starting_from_r²SCAN's_orbitals": {"the start in PBEsol": 249, "r²SCAN": 431, "LAK": 520, "HSE06": 2539}, "run_times": ["r²SCAN ground state, with core levels and field gradients, in VASP, 2 runs (168 to 169 atoms): 410 to 766 s each on 16 vCPUs (AMD EPYC).", "single points with a core hole in r²SCAN, then LAK, then HSE06, in VASP, 3 runs (169 atoms): 3,282 to 4,338 s each on 16 vCPUs (AMD EPYC, Intel Xeon).", "LAK ground state, with core levels and field gradients, in VASP (169 atoms): 781 s on 16 vCPUs (AMD EPYC).", "HSE06 ground state, with core levels and field gradients, in VASP (169 atoms): 2,560 s on 16 vCPUs (AMD EPYC)."]}